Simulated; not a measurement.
{"formula": "In2GaF5", "space_group": "C2/c", "property": "point defect", "of": {"defect": "interstitial F"}, "method": {"name": "r²SCAN+rVV10 supercell at one k-point, searched from several starting structures in PBEsol, corrected for its size, and set against HSE06's band edges", "program": "VASP 6.6.1, with our DFT code for the band edges and the permittivity, and pydefect 0.10.1 for the correction"}, "notes": ["Charges from +1 to −1 were calculated, in a supercell of 80 atoms whose images lie 10.8 Å apart. There, at one mean-value k-point, away from Γ, VASP relaxed nine defect structures with PBEsol, and then, with r²SCAN+rVV10, the best at each charge that the defect held. A relaxation stops, often at its first step in the second functional, once it is predicted to gain under 4 meV more in the first or 8 meV in the second, and that gain is counted. One that runs out of steps may have up to 50 meV left. The size correction (after Kumagai and Oba) uses a static permittivity of 12 to 40 by axis.", "Each charge's spin was chosen at a k-point that splits degenerate levels, and in PBEsol unless another came close there, so a higher one may be the true one. Only its likeliest places were calculated, so a lower one may have been missed. Only the nearest neighbours are listed, so longer bonds may be left out.", "The remaining notes are on the crystal's structure and ground state.", "The gap of a halide in r²SCAN+rVV10 is typically 25 to 35% too narrow, by our tests."], "caution": "Some of these results are doubtful; see the notes after them.", "structure": {"cell": {"a": 17.785, "b": 4.967, "c": 7.229, "beta": 123.61}, "sites": [["In", "8f", 0.1591, 0.5361, 0.5122], ["Ga", "4a", 0, 0, 0], ["F", "4e", 0, 0.8447, 0.25], ["F", "8f", 0.062, 0.3107, 0.1622], ["F", "8f", 0.111, 0.1574, 0.6039]], "relaxed_in": "r²SCAN+rVV10", "starting_structure": "a calculated one from the Alexandria database"}, "values": {"stable_charges": null, "transition_levels": null, "formation_energy_with_fermi_level_at_valence_band_top_eV": null, "formation_energy_with_fermi_level_in_mid_gap_eV": null}, "ground_state": {"method": "r²SCAN+rVV10", "program": "our DFT code", "energy_above_hull_meV_per_atom": 35, "magnetic_order": "none"}, "notes_on_the_results": {"notes": ["The band edges are HSE06's, by our DFT code, 2.9 eV apart. Aligned by the mean electrostatic potential, HSE06's valence-band top lies 0.22 eV below r²SCAN+rVV10's, and its conduction-band bottom 0.29 eV above r²SCAN+rVV10's, whose gap is 2.39 eV with the supercell's settings. Unless it is said below, a deep level stays put while those edges move, so its depth changes by that edge's shift.", "The defect's levels aren't settled, since at a charge of +1 the whole cell rearranged. Started from the same rearrangement, the perfect supercell gains nothing that matters in PBEsol, so the rearrangement is the defect's own, and reaches too far for this cell.", "The study goes on without counting those runs of the defect, so none of the numbers below is settled. As the Fermi level rises through the gap, the defect's charge goes from +1 to −1. (+1/−1) lies 1.21 eV above the valence-band top and 1.70 eV below the conduction-band bottom. It takes more than one electron at once (negative U), and there the charge 0 lies 0.34 eV higher. A missing state could only deepen the acceptor level.", "At a charge of −1, it has 3 In at 2.27 to 2.44 Å and 1 F at 2.74 Å. At a charge of +1, it has 1 In at 2.00 Å, and one In atom has moved 1.1 Å away from it.", "Formation energy, not settled: 0.43 eV with the Fermi level in mid-gap (−0.53 eV at the valence-band top and −1.03 eV at the conduction-band bottom), under the conditions of growth that favour the defect most, with a chemical potential, counted from the element at 0 K, of −3.79 eV for F, in equilibrium with elemental In, solid GaF₃ from the Materials Project and solid InGaF₆ from Alexandria. Where the energy is below zero, the defect would form until it had moved the Fermi level. These energies put the crystal 35 meV per atom above its competing phases of other formulas, so it is taken as level with them, which narrows the chemical potentials' range or fixes them.", "At a charge of 0 the defect can capture an electron from the conduction-band bottom, which frees 2.04 eV. Its luminescence isn't settled, since its levels aren't, so these numbers are only for information. The atoms then move, by 7.4 amu^½ Å in mass-weighted distance, and give 1.29 eV to phonons, so the emission peaks at 0.75 eV. Of that relaxation, 0.34 eV is the correction for the cell's size, mostly for the ions' polarisation beyond it. The motion and its forces are only those within the cell. By the forces that set off that motion, the phonons' mean energy is 33 meV, and so the Huang–Rhys factor is 39. That makes the band 0.49 eV wide at half its height in the cold, and 0.65 eV at 300 K. The two states' parabolas cross 0.11 eV up, which is the classical barrier to capture without light. Any error in HSE06's gap passes into these energies. This capture is at the level (0/−1), 0.87 eV above the valence-band top and 2.04 eV below the conduction-band bottom. That isn't among the levels above, since the state at a charge of 0 misses being stable by 0.34 eV where it comes nearest. In that state, with one unpaired electron and 58% of the atoms' spin on one In, it has 2 In at 2.14 to 2.37 Å.", "At a charge of +1 at least one starting structure didn't settle, or rearranged the whole cell, and is left out.", "The remaining notes are on the crystal's structure and ground state.", "The crystal's relaxation moved far from the starting structure."], "on_the_method": {"known_error": "This sort of defect wasn't checked systematically, but donors' levels deeper than 0.1 eV were 0.4 eV from measured ones on average, and anion vacancies' 0.6 eV; formation energies were 0.5 eV off for Schottky and Frenkel pairs, nearly all in halides, and a like calculation of neutral oxygen vacancies was 0.8 eV off."}}, "run_times": {"this_property": ["Our DFT code, r²SCAN single point (16 atoms, 50 k-points): 10 s on 4 vCPUs (AMD EPYC).", "Our DFT code, r²SCAN single point (16 atoms, 160 k-points): 9 s on 16 vCPUs (AMD EPYC).", "Our DFT code, r²SCAN single point with band energies (16 atoms, 50 k-points, bands at 102 k-points): 12 s on 16 vCPUs (AMD EPYC).", "Our DFT code, r²SCAN single point with band energies, 2 runs (16 atoms, 50 k-points): 13 s (bands at 17 k-points) and 16 s (bands at 31 k-points) on 4 vCPUs (AMD EPYC).", "Our DFT code, HSE06 single point with band energies (16 atoms, 50 k-points, bands at 4 k-points): 2.8 min on 16 vCPUs (AMD EPYC).", "Our DFT code, r²SCAN single point with band energies (16 atoms, 72 k-points, bands at 4 k-points): 13 s on 4 vCPUs (AMD EPYC).", "Our DFT code, r²SCAN DFPT Γ-point phonons, permittivity and Born charges with their ground state (16 atoms, 72 k-points, further k-points of its own for the field's response): 65 s on 16 vCPUs (AMD EPYC).", "pydefect, finite-size charge corrections, 12 runs: 2 to 3 s each on 4 vCPUs (AMD EPYC), summing to 33 s.", "Its runs, timed or not, include those on the perfect crystal, and any on an element, but not those behind its hull of competing phases."]}}